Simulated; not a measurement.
{"formula": "Ti4IrBi2", "space_group": "I4/mcm", "property": "Mössbauer parameters", "of": {"nucleus": "193Ir"}, "method": {"name": "r²SCAN", "program": "dft", "known_error": "These runs use the DFT code's usual PAW data, as the ground state did."}, "notes": ["The hyperfine field rests on the calculated magnetic order, leaves out its orbital and dipolar parts, which can be as large, and isn't given as a value. It has hardly been tested at this nucleus, and may be several times off.", "Spin–orbit coupling is left out, which can move the gradients at and beside Ir and Bi. In our tests it moved some heavy elements' by next to nothing, and Bi's in Bi₂Se₃ by over half.", "The gradients are those of the magnetic state, whose order, uneven filling of the orbitals or slight distortion can give a site a gradient or an asymmetry that the structure's symmetry forbids.", "The remaining notes are on the crystal's structure and ground state.", "r²SCAN can give a metal moments that are too large, or that the real one lacks, and can choose the wrong order."], "caution": "The crystal's structure or ground state is in some doubt; see the notes after the results.", "values": {"sites": {"Ir": {"isomer_shift_mm_per_s": 2.42, "quadrupole_splitting_mm_per_s": -1.69, "Vzz_1e21_V_per_m2": -10.8, "asymmetry": 0.23, "Vzz_axis": "along c (towards a neighbouring Ir)", "contact_hyperfine_field_T": null}}}, "structure": {"cell": {"a": 10.585, "c": 5.13}, "sites": [["Ti", "16k", 0.0839, 0.2009, 0], ["Ir", "4a", 0, 0, 0.25], ["Bi", "8h", 0.1415, 0.6415, 0]], "relaxed_in": "r²SCAN", "starting_structure": "a guess, made by putting other elements into another crystal's structure, and relaxing or resizing it with learned potentials"}, "ground_state": {"method": "r²SCAN", "program": "dft", "energy_above_hull_meV_per_atom": 0, "magnetic_order": "antiferromagnetic"}, "notes_on_the_results": {"notes": ["The parameters are for atoms at rest. Velocities are for the γ ray of 73 keV. The splitting has the sign of eQVzz, for the ground level's tabulated quadrupole moment Q of +751 mb (Stone, IAEA, INDC(NDS)-0833, 2021).", "At Ir the calculation gives a contact hyperfine field of zero.", "By Löwdin's projections in the DFT code, Ir's d orbitals hold 7.89 electrons, and dxy + dx²−y² − (dxz + dyz)/2 − dz² is +0.06, with z along the axis of Vzz. These counts move charge from anions to cations, so they compare only between sites with like neighbours, and to about 0.03 electron. A positive imbalance makes Vzz more positive, but uneven p orbitals, which aren't counted, often outweigh it.", "The isomer shift is against Ir metal, from the density at the nucleus by a straight line that is fitted to the measured shifts of 7 sites. So few sites make the known error itself unsure, and five of them are complex ions, which we calculated in salts of our own choice.", "The remaining notes are on the crystal's structure and ground state.", "In its magnetic order, a distortion shifts atoms by up to 0.02 Å, which is averaged out in the structure that is given."]}, "run_times": {"this_property": ["r²SCAN single point with electric field gradients (14 atoms, 648 k-points, spin-polarised): 2.3 min on 16 vCPUs (Intel Xeon).", "r²SCAN single point with electric field gradients on a coarser k-mesh as a check (14 atoms, 320 k-points, spin-polarised): 6.1 min on 4 vCPUs (Intel Xeon).", "r²SCAN single point (14 atoms, 320 k-points, spin-polarised): 99 s on 16 vCPUs (AMD EPYC).", "Together these used 88 vCPU-minutes."]}}